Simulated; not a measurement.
{"formula": "Y6SbS5", "space_group": "C2/m", "property": "plasma frequency and Fermi velocity", "method": {"name": "r²SCAN", "program": "The DFT code and BoltzTraP2 26.3.1", "known_error": "In our tests on 28 metals, its plasma frequencies missed the measured ones by 13% in the median and were mostly too high, most of all in the magnets Fe and FeSn, at 1.7 and 2.6 times the measured."}, "notes": ["BoltzTraP2 interpolated the bands from 1810 irreducible k-points. The sums over the Fermi surface are at 300 K, without spin–orbit coupling. The plasma frequency is Drude's, unscreened. All electrons are taken to have one mean free path λ, which isn't calculated. Correlations that make electrons heavier are left out."], "values": {"plasma_frequency_eV": 3.81, "rms_fermi_velocity_1e5_m_per_s": 5.52, "resistivity_times_mean_free_path_1e-16_ohm_m2": 20.0, "lowest_plasma_frequency_eV": 3.37, "highest_plasma_frequency_eV": 4.05, "resistivity_times_mean_free_path_along_best_axis_1e-16_ohm_m2": 18.4, "resistivity_times_mean_free_path_along_worst_axis_1e-16_ohm_m2": 23.8}, "structure": {"cell": {"a": 6.913, "b": 11.978, "c": 6.942, "beta": 109.51}, "sites": [["Y", "4i", 0.2605, 0, 0.737], ["Y", "8j", 0.2371, 0.3262, 0.7341], ["Sb", "2a", 0, 0, 0], ["S", "2d", 0, 0.5, 0.5], ["S", "4g", 0, 0.3325, 0], ["S", "4h", 0, 0.1609, 0.5]], "relaxed_in": "r²SCAN", "starting_structure": "a calculated one from the Alexandria database"}, "ground_state": {"method": "r²SCAN", "program": "dft", "energy_above_hull_meV_per_atom": 37, "magnetic_order": "none"}, "notes_on_the_results": {"notes": ["The plasma frequency is 4.05 eV normal to the bc plane, 3.98 along b and 3.37 along c, with a root mean square of 3.81. On their own k-mesh, these sums have 0.41 states per eV and atom at the Fermi level.", "The resistivity times λ is 18.4 × 10⁻¹⁶ Ω m² at 5° from the normal to the bc plane, 18.7 along b and 23.8 at 5° from c, with a harmonic mean of 20.0."]}, "run_times": {"this_property": ["r²SCAN single point with band energies, 7 runs (12 atoms, 192 k-points): from 10 s (bands at 94 k-points) to 50 s (bands at 1,810 k-points) on 16 vCPUs (AMD EPYC), summing to 2.4 min.", "BoltzTraP2, band interpolation and Boltzmann transport, 4 runs (12 atoms, 6 bands): from 5 s (251 irreducible k-points) to 19 s (1,810 irreducible k-points) on 4 vCPUs (AMD EPYC), summing to 38 s.", "Together these used 41 vCPU-minutes."]}}